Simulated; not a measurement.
{"series": "Exchange of Me in SiMe(NMe2)3 with a co-reactant, in the gas", "what_changes": "the co-reactant", "about": "These values are gathered from the members' own records, and the series may have further members that aren't given here. A pair of members is compared in the methods that have both. The methods disagree on it if two put it in opposite orders, each by more than any stated margin, and it's otherwise too close to tell if one is within that margin. Signs are counted likewise. A percentage is null where the mean size is within the margin. Agreement between methods doesn't show that they're right.", "quantities": [{"quantity": "the reaction's enthalpy at 298 K, in kJ/mol", "methods_and_checks": ["Single points, in Gaussian bases, on PBE0-D3(BJ) structures, with shared vibrational and spin–orbit terms. CCSD(T) is in a triple-zeta basis, with MP2's correction to quadruple zeta. A member may never have been made. The check that follows covers only the members that are marked as within it. On 30 measured exchange enthalpies (nearly all the mean, per ligand, of replacing all of a centre's halides, methyls or hydrides with HF or water), ωB97M-V is off by a mean of 5 kJ/mol (11%), and passes the marks that were set beforehand."], "members": [{"member": "HF, which leaves F on the centre and gives H–Me", "note": "It's within the check.", "ωB97M-V": -165.5, "PBE0-D3(BJ)": -157.2, "r²SCAN-D4": -172.5, "ωB97M(2)": -165.2, "CCSD(T)": -166.1}, {"member": "NH3, which leaves NH2 on the centre and gives H–Me", "note": "It's within the check.", "ωB97M-V": -66.6, "PBE0-D3(BJ)": -63.4, "r²SCAN-D4": -68.7, "ωB97M(2)": -67.3, "CCSD(T)": -67.7}, {"member": "H2O, which leaves OH on the centre and gives H–Me", "note": "It's within the check.", "ωB97M-V": -115.1, "PBE0-D3(BJ)": -108.9, "r²SCAN-D4": -119.9, "ωB97M(2)": -115.9, "CCSD(T)": -116.7}], "agreement": {"margin": 4.0, "all methods": {"on_each_member's_sign": {"agree": 3, "disagree": 0}, "on_each_pair's_order": {"agree": 3, "disagree": 0}}, "PBE0-D3(BJ) against ωB97M-V": {"on_each_member's_sign": {"agree": 3, "disagree": 0}, "on_each_pair's_order": {"agree": 3, "disagree": 0}, "mean_difference": 5.9, "mean_absolute_difference_as_percent_of_the_mean_size": 5.1, "mean_absolute_difference_in_changes_between_members_as_percent_of_their_mean_size": 5.2}, "r²SCAN-D4 against ωB97M-V": {"on_each_member's_sign": {"agree": 3, "disagree": 0}, "on_each_pair's_order": {"agree": 3, "disagree": 0}, "mean_difference": -4.63, "mean_absolute_difference_as_percent_of_the_mean_size": 4.0, "mean_absolute_difference_in_changes_between_members_as_percent_of_their_mean_size": 5.0}, "ωB97M(2) against ωB97M-V": {"on_each_member's_sign": {"agree": 3, "disagree": 0}, "on_each_pair's_order": {"agree": 3, "disagree": 0}, "mean_difference": -0.4, "mean_absolute_difference_as_percent_of_the_mean_size": 0.5, "mean_absolute_difference_in_changes_between_members_as_percent_of_their_mean_size": 1.1}, "CCSD(T) against ωB97M-V": {"on_each_member's_sign": {"agree": 3, "disagree": 0}, "on_each_pair's_order": {"agree": 3, "disagree": 0}, "mean_difference": -1.1, "mean_absolute_difference_as_percent_of_the_mean_size": 1.0, "mean_absolute_difference_in_changes_between_members_as_percent_of_their_mean_size": 1.0}}}, {"quantity": "the saddle point's enthalpy over the separate reactants at 298 K, in kJ/mol", "methods_and_checks": ["Single points, in Gaussian bases, on PBE0-D3(BJ) structures, with shared vibrational and spin–orbit terms. CCSD(T) is in a triple-zeta basis, with MP2's correction to quadruple zeta. A member may never have been made. The check that follows covers only the members that are marked as within it. A check on 9 measured activation energies (of β-hydride elimination from alkyls of B, Al and Ga, and of the decay of SiH4, Si2H6 and GeH4) missed its marks, as only 5 gave a saddle in PBE0. With ωB97M-V added for such saddles, 9 of the same cases give one, and ωB97M-V is off by a mean of 10 kJ/mol (6.3%), and most on Si2H6, whose saddle lies under its products. Its changes between like molecules are 83% off, and too few are clear for a verdict. Any complex of the two reactants isn't calculated here. Where a Lewis acid meets a base such as NH3 or H2O, the barrier from their complex can be higher by 100 kJ/mol or more."], "members": [{"member": "HF, which leaves F on the centre and gives H–Me", "ωB97M-V": 143.8, "PBE0-D3(BJ)": 142.3, "r²SCAN-D4": 126.9, "ωB97M(2)": 151.1, "CCSD(T)": 156.4}, {"member": "NH3, which leaves NH2 on the centre and gives H–Me", "ωB97M-V": 227.0, "PBE0-D3(BJ)": 219.4, "r²SCAN-D4": 216.2, "ωB97M(2)": 232.3, "CCSD(T)": 231.8}, {"member": "H2O, which leaves OH on the centre and gives H–Me", "ωB97M-V": 195.1, "PBE0-D3(BJ)": 189.7, "r²SCAN-D4": 179.0, "ωB97M(2)": 201.3, "CCSD(T)": 202.7}], "agreement": {"margin": 4.0, "all methods": {"on_each_member's_sign": {"agree": 3, "disagree": 0}, "on_each_pair's_order": {"agree": 3, "disagree": 0}}, "PBE0-D3(BJ) against ωB97M-V": {"on_each_member's_sign": {"agree": 3, "disagree": 0}, "on_each_pair's_order": {"agree": 3, "disagree": 0}, "mean_difference": -4.83, "mean_absolute_difference_as_percent_of_the_mean_size": 2.6, "mean_absolute_difference_in_changes_between_members_as_percent_of_their_mean_size": 7.3}, "r²SCAN-D4 against ωB97M-V": {"on_each_member's_sign": {"agree": 3, "disagree": 0}, "on_each_pair's_order": {"agree": 3, "disagree": 0}, "mean_difference": -14.6, "mean_absolute_difference_as_percent_of_the_mean_size": 7.7, "mean_absolute_difference_in_changes_between_members_as_percent_of_their_mean_size": 7.3}, "ωB97M(2) against ωB97M-V": {"on_each_member's_sign": {"agree": 3, "disagree": 0}, "on_each_pair's_order": {"agree": 3, "disagree": 0}, "mean_difference": 6.27, "mean_absolute_difference_as_percent_of_the_mean_size": 3.3, "mean_absolute_difference_in_changes_between_members_as_percent_of_their_mean_size": 2.4}, "CCSD(T) against ωB97M-V": {"on_each_member's_sign": {"agree": 3, "disagree": 0}, "on_each_pair's_order": {"agree": 3, "disagree": 0}, "mean_difference": 8.33, "mean_absolute_difference_as_percent_of_the_mean_size": 4.4, "mean_absolute_difference_in_changes_between_members_as_percent_of_their_mean_size": 9.4}}}]}